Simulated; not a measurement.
{"formula": "Cs2ZnGe3Te8", "space_group": "P2_12_12_1", "property": "the band gap in LAK, TASK, mTASK or HLE17, semilocal stand-ins for a hybrid", "method": {"name": "a meta-GGA made for gaps, starting from the crystal as relaxed in r²SCAN+rVV10", "program": "VASP 6.6.1", "settings": {"functional": "mTASK"}, "run_in": "mTASK", "in_general": "Each meta-GGA is self-consistent on the ground state's structure and magnetic order, without spin–orbit coupling. Against measured gaps, our mean signed errors for s–p semiconductors and for insulators over 4.5 eV were: TASK +0.1 and −0.5 eV, mTASK +0.4 and +0.5, LAK −0.2 and −2.4, HLE17 −0.3 and −1.7, and r²SCAN −0.6 and −2.5. All were low for oxides with empty d shells, and TASK averaged −0.7 in oxides and fluorides. VASP gives the levels, and our own scripts find the band edges. Any check in GPAW calls Libxc through a wrapper of our own for LAK and HLE17, and makes some of its PAW files afresh."}, "structure": {"cell": {"a": 8.167, "b": 13.139, "c": 18.851}, "sites": [["Cs", "4a", 0.2468, 0.1125, 0.4496], ["Cs", "4a", 0.2441, 0.8185, 0.3498], ["Zn", "4a", 0.0108, 0.0013, 0.1546], ["Ge", "4a", 0.0025, 0.5132, 0.8475], ["Ge", "4a", 0.2345, 0.5695, 0.5183], ["Ge", "4a", 0.2429, 0.5585, 0.1755], ["Te", "4a", 0.0082, 0.8827, 0.5462], ["Te", "4a", 0.0128, 0.8873, 0.7615], ["Te", "4a", 0.021, 0.1212, 0.2679], ["Te", "4a", 0.0307, 0.1238, 0.0428], ["Te", "4a", 0.238, 0.3732, 0.5445], ["Te", "4a", 0.2403, 0.3745, 0.3427], ["Te", "4a", 0.2454, 0.1335, 0.6527], ["Te", "4a", 0.2489, 0.3625, 0.1494]], "relaxed_in": "r²SCAN+rVV10", "starting_structure": "a measured one from the Crystallography Open Database"}, "values": {"band_gap_in_mTASK_in_eV": 1.28, "excess_of_the_least_direct_gap_over_the_band_gap_in_mTASK_in_eV": 0}, "notes_on_the_results": {"notes": ["Band gap in mTASK, by VASP, on the structure that r²SCAN+rVV10 gave: 1.28 eV, direct, at a point near k = (0, 0.33, 0). Here k is in the reciprocal axes of the conventional cell.", "Band gap in r²SCAN+rVV10 itself, by our DFT code in the ground state: 0.72 eV, indirect, from Γ to a point near k = (0, 0.33, 0)."]}, "run_times": {"this_calculation": ["VASP, mTASK ground state and band-edge search (56 atoms, 12 k-points): 93 min on 60 vCPUs (Intel Xeon)."]}}